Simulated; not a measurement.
{"material": "amorphous SiO₂/largely crystalline HfO₂ with an oxide layer of 50% Dy and 50% Sm", "family": "dipole layers between amorphous silica and largely crystalline hafnia", "design": {"dopant": "Dy", "codopant": "Sm", "share": 50}, "added_cations_1e14_per_cm2": {"Dy": 3.63, "Sm": 3.63}, "method": "Learned potentials made this structure. NEP89 quenched the two films, and PET-MAD relaxed them, and then, with every mass set to 25 u, melted the middle of the stack at 5000 K, held it at 3200 K for 4.5 ps, cooled it to 1400 K in 9 ps and then to 100 K, and relaxed it. r²SCAN in our DFT code at 500 eV (PAW, Γ point, dipole correction) then relaxed it for up to 12 steps, towards 0.12 eV/Å. Atoms tagged 0 stayed where the potentials put them, and those tagged 2 moved as one body. The undoped stacks' and crystalline oxides' values were calculated beforehand in our DFT code, with the same PAW files. A threshold shift is the vacuum step of a blank, which is the same stack with a layer of HfO₂, less this stack's. The learned potential is poor for open 4f shells, so it melted Y in place of Dy, and only the DFT relaxation tells the two apart. There Dy is trivalent, with its 4f electrons held in the core, so their levels are left out of the gap. The learned potential is poor for open 4f shells, so it melted Y in place of Sm, and only the DFT relaxation tells the two apart. There Sm is trivalent, with its 4f electrons held in the core, so their levels are left out of the gap.", "check_against_measurements": "This method missed its check: for six elements, differences between mean shifts were 0.32 V off, where 0.25 was allowed and predicting no change gives 0.44. That supports a large change's direction, and not its size. The other quantities are unchecked. Measured with Dy alone, in other stacks: about −0.25 V from a 1 nm cap, of which an unknown share reached the interface (Van Elshocht et al., Journal of Vacuum Science and Technology B 27, 209, 2009). No measured shift was compared for Sm.", "limits": "There is no silicon channel, gate metal or fixed charge, and the layer was put at the interface by hand. The potentials have no explicit long-range electrostatics. PET-MAD's energies favour large dipoles more than r²SCAN's do, so it probably exaggerates differences between layers. The slab's free faces can set its gap. The melt's height is fixed by an assumed volume for each oxide, which the added thickness mostly repeats.", "note": "This is one small glass. Its step scatters from glass to glass by 0.6 to 1.2 V, depending on the layer, so only the mean of many is a prediction. A state's shares are as our DFT code divides it among the atoms, and another division would give other shares.", "caution": "Some of these results are doubtful; see the notes after them.", "zero_of_the_shifts": "The blank only adds HfO₂ to HfO₂, which should shift nothing, yet its vacuum step lies 0.26 ± 0.05 V from that of the stack with no layer, for an unknown cause. So the zero of these shifts is unsure by about that much, and those from the blank were mostly more negative than the measured ones.", "threshold_shift_of_all_cells_V": {"mean": -0.524, "standard_error": 0.077, "cells": 128, "mean_from_the_stack_with_no_layer": -0.259}, "r2SCAN": {"vacuum_step_hafnia_less_silica_eV": -1.366, "slab_gap_eV": 4.35, "highest_filled_state_shares": {"O": 0.95, "Si": 0.0, "Hf": 0.02, "Dy": 0.01, "Sm": 0.01}, "lowest_empty_state_shares": {"O": 0.41, "Si": 0.0, "Hf": 0.45, "Dy": 0.04, "Sm": 0.11}, "threshold_shift_V": 0.264, "largest_force_left_eV_per_angstrom": 4.488, "dopants": {"Dy": {"effective_coordination_number": 4.9, "oxygen_bond_angstrom": 2.213, "share_of_its_oxygens_on_Si": 0.53, "share_of_its_oxygens_on_Hf": 0.47}, "Sm": {"effective_coordination_number": 5.43, "oxygen_bond_angstrom": 2.337, "share_of_its_oxygens_on_Si": 0.32, "share_of_its_oxygens_on_Hf": 0.58}}, "Si_O_Si_bridges": 43, "oxygens_on_one_Si": 10, "O_O_bonds": 0}, "structure_from_the_learned_potentials": {"cell_angstrom": [10.5, 10.5, 29.0], "elements": "O Si O Si O O Si Si O Si O Si O O O O Si O O O O Si Si O O O Si O O O O O Si O O O O Si O O O O Si O O Si Si Si O O O Si O O Si O O O O O O Si Si O O O O O Si Si Si Si O O O O O Hf O Hf O Hf O O O O Hf O O O Hf O O O Hf Hf O O O O O Hf O O O Hf O O O O O Hf Hf Hf Hf Hf Hf O O Hf O O O O Hf Hf O Hf O O Hf O Hf O O O O Hf Hf Hf O O O O Dy O O O O Sm Sm O O Dy Dy O O Dy O Sm O Sm O O", "tags": "11000111100000111010100001100110101010001001010000001100100111111111110012121112111122121221121111122122122212211212212221221212222211112212121111111111111111111111", "positions_angstrom": [[0.581, 1.547, 11.944], [6.441, 3.6, 10.459], [5.775, 4.204, 5.417], [0.482, 7.724, 6.06], [7.397, 4.171, 7.427], [2.622, 3.868, 9.942], [5.736, 9.834, 11.13], [1.58, 9.843, 14.616], [6.714, 3.712, 12.056], [7.151, 4.893, 5.98], [1.87, 5.605, 8.295], [2.647, 4.184, 8.306], [4.549, 8.046, 6.318], [10.038, 4.964, 7.291], [7.183, 2.527, 9.524], [6.948, 5.01, 9.883], [6.37, 6.48, 9.656], [0.224, 9.252, 5.516], [7.548, 7.59, 9.566], [6.677, 8.81, 7.431], [4.924, 3.135, 10.321], [1.114, 0.074, 5.968], [10.056, 5.0, 5.66], [2.691, 8.866, 8.221], [0.391, 0.531, 7.336], [0.808, 5.216, 12.164], [3.544, 3.144, 11.136], [0.072, 7.45, 7.636], [1.223, 1.496, 5.187], [10.228, 5.918, 9.815], [9.841, 3.506, 10.683], [8.544, 4.627, 5.156], [2.848, 9.079, 9.83], [0.797, 4.043, 5.18], [3.106, 1.693, 11.64], [3.434, 2.932, 5.471], [6.857, 9.99, 9.921], [5.918, 7.465, 6.949], [4.088, 4.281, 7.57], [10.306, 6.548, 5.178], [4.082, 6.89, 13.231], [8.363, 1.619, 7.521], [0.286, 5.98, 8.316], [8.648, 1.733, 12.245], [2.669, 10.062, 6.022], [7.627, 4.839, 12.912], [9.507, 0.617, 8.144], [7.537, 9.067, 8.776], [5.611, 6.534, 8.241], [2.092, 7.518, 6.008], [8.942, 9.605, 8.249], [4.738, 3.371, 6.374], [5.738, 0.628, 12.033], [9.751, 1.105, 9.687], [7.131, 2.637, 7.911], [1.788, 3.089, 7.433], [8.738, 5.522, 11.979], [5.706, 2.26, 7.144], [6.842, 6.506, 6.012], [6.59, 6.091, 13.233], [4.369, 9.464, 10.306], [9.721, 1.933, 11.073], [5.508, 7.082, 12.459], [5.263, 6.563, 10.895], [3.619, 4.16, 12.387], [2.348, 7.745, 10.513], [6.045, 8.585, 12.218], [1.891, 10.304, 10.351], [1.896, 0.613, 11.745], [10.068, 5.033, 11.177], [1.808, 2.898, 5.796], [3.081, 8.616, 6.656], [5.521, 5.525, 20.188], [2.023, 9.125, 23.84], [9.273, 2.842, 19.367], [5.523, 9.123, 23.836], [8.998, 0.42, 20.217], [0.442, 6.553, 19.683], [0.472, 7.862, 18.058], [3.774, 2.726, 23.402], [2.077, 0.299, 20.184], [3.824, 1.622, 19.638], [5.604, 8.73, 16.467], [4.168, 2.822, 17.915], [3.776, 4.195, 22.011], [7.276, 4.194, 22.02], [5.571, 4.171, 18.584], [2.032, 6.682, 23.785], [2.067, 5.493, 20.188], [0.273, 4.198, 22.024], [7.273, 2.721, 23.407], [7.475, 8.207, 18.342], [5.544, 0.298, 20.092], [9.023, 6.681, 23.792], [3.696, 6.853, 19.685], [0.239, 1.509, 19.666], [0.395, 0.356, 15.059], [7.185, 3.067, 18.018], [3.822, 5.352, 18.258], [2.027, 3.874, 23.832], [7.277, 1.469, 21.821], [5.743, 9.445, 18.343], [3.782, 6.723, 21.826], [0.266, 1.472, 21.826], [9.021, 5.974, 20.109], [5.526, 5.312, 22.308], [0.271, 9.444, 22.026], [7.276, 6.722, 21.83], [0.361, 5.055, 18.204], [3.772, 9.443, 22.02], [9.021, 3.872, 23.84], [8.995, 4.088, 17.647], [2.23, 4.27, 17.639], [3.775, 7.974, 23.413], [1.971, 9.418, 18.628], [0.273, 7.977, 23.42], [9.023, 5.313, 22.316], [3.402, 8.08, 17.988], [5.525, 1.429, 23.772], [7.274, 7.974, 23.416], [3.772, 1.468, 21.82], [5.393, 8.023, 19.79], [7.276, 9.441, 22.022], [5.525, 6.679, 23.786], [0.153, 7.022, 16.262], [0.272, 2.725, 23.41], [9.792, 2.807, 16.485], [5.524, 0.057, 22.303], [0.276, 6.724, 21.834], [9.021, 9.124, 23.844], [2.022, 0.06, 22.309], [5.521, 3.871, 23.833], [7.154, 6.818, 19.71], [1.295, 8.258, 14.967], [7.193, 0.355, 18.021], [1.97, 8.044, 20.088], [2.022, 1.433, 23.777], [9.022, 0.061, 22.31], [7.373, 1.624, 19.598], [2.026, 5.314, 22.31], [2.583, 3.318, 15.891], [9.02, 1.43, 23.783], [1.9, 2.685, 19.087], [5.56, 2.802, 20.034], [3.681, 7.669, 15.824], [9.106, 5.717, 16.314], [7.057, 5.594, 18.088], [2.007, 5.975, 16.219], [5.157, 5.999, 15.738], [9.056, 10.398, 16.616], [9.788, 2.223, 14.367], [0.397, 0.177, 18.121], [9.074, 8.346, 15.936], [3.797, 1.494, 16.162], [2.653, 6.068, 11.615], [8.163, 1.0, 14.961], [2.966, 10.061, 15.463], [6.749, 1.783, 13.492], [5.071, 2.556, 14.777], [4.093, 4.477, 14.613], [1.974, 10.129, 13.031], [7.176, 7.052, 16.334], [3.761, 0.181, 18.158], [8.11, 3.895, 14.098]]}, "structure_after_r2SCAN": {"cell_angstrom": [10.5, 10.5, 29.0], "elements": "O Si O Si O O Si Si O Si O Si O O O O Si O O O O Si Si O O O Si O O O O O Si O O O O Si O O O O Si O O Si Si Si O O O Si O O Si O O O O O O Si Si O O O O O Si Si Si Si O O O O O Hf O Hf O Hf O O O O Hf O O O Hf O O O Hf Hf O O O O O Hf O O O Hf O O O O O Hf Hf Hf Hf Hf Hf O O Hf O O O O Hf Hf O Hf O O Hf O Hf O O O O Hf Hf Hf O O O O Dy O O O O Sm Sm O O Dy Dy O O Dy O Sm O Sm O O", "tags": "11000111100000111010100001100110101010001001010000001100100111111111110012121112111122121221121111122122122212211212212221221212222211112212121111111111111111111111", "positions_angstrom": [[0.713, 1.452, 11.874], [6.427, 3.7, 10.426], [5.775, 4.204, 5.417], [0.482, 7.724, 6.06], [7.397, 4.171, 7.427], [2.439, 3.689, 9.83], [5.836, 9.84, 11.079], [1.753, 9.677, 14.224], [6.644, 3.766, 12.051], [7.151, 4.893, 5.98], [1.87, 5.605, 8.295], [2.647, 4.184, 8.306], [4.549, 8.046, 6.318], [10.038, 4.964, 7.291], [7.081, 2.529, 9.534], [7.095, 5.036, 9.831], [6.456, 6.484, 9.616], [0.224, 9.252, 5.516], [7.616, 7.606, 9.531], [6.677, 8.81, 7.431], [4.849, 3.534, 10.29], [1.114, 0.074, 5.968], [10.056, 5.0, 5.66], [2.691, 8.866, 8.221], [0.391, 0.531, 7.336], [0.768, 5.424, 12.231], [3.456, 3.596, 11.085], [0.072, 7.45, 7.636], [1.223, 1.496, 5.187], [10.205, 5.983, 9.806], [10.182, 3.525, 10.604], [8.544, 4.627, 5.156], [2.959, 9.155, 9.818], [0.797, 4.043, 5.18], [3.158, 2.202, 11.852], [3.434, 2.932, 5.471], [6.933, 10.061, 9.885], [5.918, 7.465, 6.949], [4.088, 4.281, 7.57], [10.306, 6.548, 5.178], [4.47, 7.135, 13.35], [8.363, 1.619, 7.521], [0.286, 5.98, 8.316], [8.775, 1.889, 12.092], [2.669, 10.062, 6.022], [7.698, 4.757, 12.888], [9.507, 0.617, 8.144], [7.537, 9.067, 8.776], [5.611, 6.534, 8.241], [2.092, 7.518, 6.008], [8.942, 9.605, 8.249], [4.738, 3.371, 6.374], [5.688, 0.652, 11.94], [9.832, 1.108, 9.65], [7.131, 2.637, 7.911], [1.788, 3.089, 7.433], [8.766, 5.365, 11.888], [5.706, 2.26, 7.144], [6.842, 6.506, 6.012], [6.831, 6.172, 13.276], [4.545, 9.232, 10.26], [9.912, 1.977, 10.981], [5.789, 7.178, 12.4], [5.484, 6.6, 10.928], [3.444, 4.806, 12.139], [2.206, 8.048, 10.7], [6.355, 8.663, 12.167], [2.386, 10.657, 10.238], [2.235, 0.891, 11.664], [10.168, 5.057, 11.132], [1.808, 2.898, 5.796], [3.081, 8.616, 6.656], [5.792, 5.864, 19.337], [2.286, 9.504, 23.095], [9.422, 3.226, 18.837], [5.786, 9.502, 23.091], [9.221, 0.728, 19.417], [0.757, 6.968, 18.953], [0.894, 8.16, 17.163], [4.037, 3.104, 22.657], [2.352, 0.648, 19.426], [4.128, 2.007, 18.913], [5.945, 8.718, 15.781], [4.245, 3.177, 17.037], [4.039, 4.574, 21.266], [7.538, 4.572, 21.275], [5.766, 4.64, 17.514], [2.295, 7.061, 23.04], [2.268, 5.865, 19.524], [0.536, 4.576, 21.279], [7.536, 3.1, 22.662], [7.891, 8.545, 17.604], [5.748, 0.686, 19.42], [9.286, 7.06, 23.047], [4.004, 7.137, 19.041], [0.439, 1.842, 18.941], [0.56, 0.14, 14.647], [7.407, 3.346, 17.181], [3.829, 5.653, 17.656], [2.29, 4.252, 23.087], [7.54, 1.847, 21.076], [5.929, 9.655, 17.631], [4.044, 7.102, 21.081], [0.528, 1.85, 21.081], [9.348, 6.349, 19.398], [5.789, 5.691, 21.563], [0.534, 9.822, 21.282], [7.539, 7.1, 21.085], [0.664, 5.537, 17.376], [4.035, 9.822, 21.275], [9.284, 4.251, 23.095], [9.218, 4.305, 17.075], [2.381, 4.357, 16.936], [4.037, 8.353, 22.668], [2.318, 9.765, 17.828], [0.536, 8.355, 22.675], [9.286, 5.692, 21.571], [3.964, 8.46, 17.498], [5.787, 1.808, 23.027], [7.536, 8.352, 22.671], [4.035, 1.847, 21.076], [5.793, 8.359, 19.162], [7.538, 9.819, 21.277], [5.788, 7.058, 23.041], [0.472, 6.928, 15.57], [0.535, 3.104, 22.665], [10.31, 2.972, 16.242], [5.787, 0.436, 21.558], [0.538, 7.103, 21.09], [9.284, 9.503, 23.099], [2.285, 0.439, 21.564], [5.784, 4.25, 23.088], [7.488, 7.149, 18.986], [1.512, 8.035, 13.895], [7.294, 0.624, 17.382], [2.227, 8.412, 19.315], [2.284, 1.812, 23.032], [9.284, 0.439, 21.565], [7.525, 1.992, 18.843], [2.289, 5.692, 21.565], [2.485, 3.265, 15.193], [9.282, 1.809, 23.038], [2.076, 3.04, 18.454], [5.751, 3.227, 19.068], [4.081, 7.547, 15.533], [9.458, 5.685, 15.494], [7.549, 5.851, 17.434], [2.416, 5.937, 15.285], [5.521, 5.548, 15.837], [9.265, 10.124, 16.406], [10.098, 2.174, 14.159], [0.689, 0.443, 17.471], [9.477, 8.243, 15.197], [3.646, 1.487, 15.526], [2.294, 6.886, 12.438], [8.433, 0.93, 14.75], [2.837, 9.695, 15.509], [6.945, 1.695, 13.375], [5.139, 2.4, 14.389], [4.284, 4.424, 14.239], [2.553, 10.363, 12.901], [7.564, 7.053, 15.499], [4.093, 0.517, 17.464], [8.098, 3.792, 14.073]]}, "notes_on_the_results": {"known_limit": "Where our DFT code holds a lanthanide's 4f shell in the core, it uses pslibrary's PAW files with an added f projector. That projector was set by agreement with VASP, so a repeat in VASP isn't wholly independent. "}, "run_times": ["melt and quench of 2 cells with the learned potential PET-MAD, 64 runs (164 atoms): 3,714 to 6,602 s each on 4 vCPUs (AMD EPYC).", "r²SCAN relaxation in our DFT code, 128 runs (164 atoms): 125 to 1,239 s each on 16 vCPUs (AMD EPYC, Intel Xeon).", "HSE06 single point in our DFT code, 4 runs (164 atoms): 522 to 854 s each on 16 vCPUs (AMD EPYC, Intel Xeon)."]}